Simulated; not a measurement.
{"formula": "Ba2Cu2USe5", "space_group": "C2/m", "property": "infrared spectrum", "method": {"name": "r²SCAN+rVV10, from the harmonic vibrations at Γ and the Born charges, with those charges from Berry phases, and with the electronic permittivity in PBEsol+U (U = 4 eV on uranium)", "program": "dft", "known_error": "In our tests of r²SCAN on 200 measured infrared and Raman lines of 41 crystals, half of the frequencies were within 1.6% and nine in ten within 7%, soft ones worst, but no intensity was compared with a measurement; none of those tests was on a magnet."}, "notes": ["By symmetry, the optical modes are 8Ag + 4Bg, seen in Raman spectra alone; and 5Au + 10Bu, seen in infrared spectra alone.", "Only a few kinds of bond are examined in naming a mode's motion, so it may also stretch others.", "The lines are at their harmonic, transverse frequencies. Stability away from Γ wasn't calculated. Intensities are areas, averaged over directions and for a mole of the formula as it's written. A relative one has the largest as 100, and is null where symmetry forbids the line. Brackets give the direction of the field that is absorbed. Only the main shares of the kinetic energy are given.", "The values leave out spin–orbit coupling.", "The remaining notes are on the crystal's structure and ground state.", "A partly filled 5f shell has several states in r²SCAN, and a calculation can end in one that is up to 0.1 eV per atom above the lowest, with another gap and another ranking of the magnetic orders.", "The ground state's moments on uranium are the spins alone, without the orbital moments that spin–orbit coupling brings. The real moments on uranium, and their order, may be quite different, or they may vanish.", "r²SCAN puts the filled 5f levels of uranium too high and the empty ones too low, so the real gap may be much wider than r²SCAN's.", "r²SCAN+rVV10 can choose the wrong magnetic order, or give one to a crystal that really has none."], "caution": "The crystal's structure or ground state is in some doubt; see the notes after the results.", "structure": {"cell": {"a": 14.038, "b": 4.226, "c": 9.679, "beta": 115.99}, "sites": [["Ba", "4i", 0.1753, 0, 0.7003], ["Cu", "4i", 0.4478, 0, 0.708], ["U", "2a", 0, 0, 0], ["Se", "2d", 0, 0.5, 0.5], ["Se", "4i", 0.1474, 0, 0.3107], ["Se", "4i", 0.3833, 0, 0.0624]], "relaxed_in": "r²SCAN+rVV10", "starting_structure": "a calculated one from the Materials Project"}, "values": {"infrared_active_lines": 15, "strongest_line_cm-1": 135, "its_intensity_km_per_mol": 441, "total_intensity_km_per_mol": 1590, "highest_polar_longitudinal_frequency_cm-1": 223, "lines": [{"frequency_cm-1": 55, "symmetry": "Bu (⊥ b)", "relative_intensity": 9, "raman_active": false, "kinetic_energy": "Ba 42%, Se 35%, U 16%"}, {"frequency_cm-1": 59, "symmetry": "Au (∥ b)", "relative_intensity": 2, "raman_active": false, "kinetic_energy": "Ba 41%, Se 30%, U 25%"}, {"frequency_cm-1": 62, "symmetry": "Ag", "relative_intensity": null, "raman_active": true, "kinetic_energy": "Ba 61%, Se 21%, Cu 18%"}, {"frequency_cm-1": 64, "symmetry": "Bg", "relative_intensity": null, "raman_active": true, "kinetic_energy": "Cu 45%, Se 29%, Ba 26%"}, {"frequency_cm-1": 75, "symmetry": "Au (∥ b)", "relative_intensity": 0, "raman_active": false, "kinetic_energy": "Cu 51%, Se 30%, U 17%"}, {"frequency_cm-1": 78, "symmetry": "Bu (⊥ b)", "relative_intensity": 14, "raman_active": false, "kinetic_energy": "Ba 36%, U 31%, Se 25%"}, {"frequency_cm-1": 86, "symmetry": "Ag", "relative_intensity": null, "raman_active": true, "kinetic_energy": "Ba 42%, Cu 29%, Se 29%"}, {"frequency_cm-1": 87, "symmetry": "Bg", "relative_intensity": null, "raman_active": true, "kinetic_energy": "Ba 71%, Cu 22%"}, {"frequency_cm-1": 88, "symmetry": "Bu (⊥ b)", "relative_intensity": 23, "raman_active": false, "kinetic_energy": "Ba 39%, Cu 37%, Se 22%"}, {"frequency_cm-1": 97, "symmetry": "Bu (⊥ b)", "relative_intensity": 0, "raman_active": false, "kinetic_energy": "Cu 41%, Se 35%, U 24%"}, {"frequency_cm-1": 100, "symmetry": "Ag", "relative_intensity": null, "raman_active": true, "kinetic_energy": "Ba 83%"}, {"frequency_cm-1": 120, "symmetry": "Bg", "relative_intensity": null, "raman_active": true, "kinetic_energy": "Se 98%"}, {"frequency_cm-1": 128, "symmetry": "Au (∥ b)", "relative_intensity": 20, "raman_active": false, "kinetic_energy": "Se 68%, U 24%"}, {"frequency_cm-1": 132, "symmetry": "Ag", "relative_intensity": null, "raman_active": true, "kinetic_energy": "Se 68%, Cu 24%"}, {"frequency_cm-1": 135, "symmetry": "Au (∥ b)", "relative_intensity": 100, "raman_active": false, "kinetic_energy": "Se 66%, Ba 23%"}, {"frequency_cm-1": 139, "symmetry": "Bu (⊥ b)", "relative_intensity": 18, "raman_active": false, "kinetic_energy": "Se 59%, Cu 17%"}, {"frequency_cm-1": 141, "symmetry": "Ag", "relative_intensity": null, "raman_active": true, "kinetic_energy": "Se 80%, Cu 16%"}, {"frequency_cm-1": 150, "symmetry": "Bu (⊥ b)", "relative_intensity": 49, "raman_active": false, "kinetic_energy": "Se 69%, U 19%"}, {"frequency_cm-1": 152, "symmetry": "Ag", "relative_intensity": null, "raman_active": true, "kinetic_energy": "Cu 64%, Se 34%", "motion": "stretches Cu–Se"}, {"frequency_cm-1": 160, "symmetry": "Bu (⊥ b)", "relative_intensity": 37, "raman_active": false, "kinetic_energy": "Se 75%, U 17%"}, {"frequency_cm-1": 169, "symmetry": "Bg", "relative_intensity": null, "raman_active": true, "kinetic_energy": "Se 66%, Cu 33%", "motion": "stretches Cu–Se"}, {"frequency_cm-1": 171, "symmetry": "Au (∥ b)", "relative_intensity": 15, "raman_active": false, "kinetic_energy": "Se 66%, Cu 33%", "motion": "stretches Cu–Se"}, {"frequency_cm-1": 176, "symmetry": "Bu (⊥ b)", "relative_intensity": 24, "raman_active": false, "kinetic_energy": "Se 77%, U 15%"}, {"frequency_cm-1": 178, "symmetry": "Ag", "relative_intensity": null, "raman_active": true, "kinetic_energy": "Se 70%, Cu 30%", "motion": "stretches Cu–Se"}, {"frequency_cm-1": 182, "symmetry": "Bu (⊥ b)", "relative_intensity": 41, "raman_active": false, "kinetic_energy": "Se 54%, Cu 27%, U 19%", "motion": "stretches Cu–Se"}, {"frequency_cm-1": 186, "symmetry": "Ag", "relative_intensity": null, "raman_active": true, "kinetic_energy": "Se 91%"}, {"frequency_cm-1": 220, "symmetry": "Bu (⊥ b)", "relative_intensity": 8, "raman_active": false, "kinetic_energy": "Se 72%, Cu 25%", "motion": "stretches Cu–Se"}]}, "ground_state": {"method": "r²SCAN+rVV10", "program": "dft", "energy_above_hull_meV_per_atom": 0, "magnetic_order": "ferromagnetic", "kind_of_order_is_decided_in_this_method": false}, "notes_on_the_results": {"notes": ["HSE06 gave no electronic permittivity. The response to a field didn't converge with the k-points of our usual mesh, and no finer one was run. So PBEsol stood in for HSE06, with a U of 4 eV on uranium. In our tests PBEsol+U's value was 8 to 34% above HSE06's in seven magnets, and 81% in one with a narrow gap, so it doesn't compare well with another crystal's in HSE06.", "The Born charges, as means over directions and each element's atoms, are 2.89 for Ba, 0.67 for Cu, 3.83 for U and −2.19 for Se. A line's dipole needn't follow from the mean Born charges, since their principal values run from 0.33 to 1.08 for Cu, from 1.99 to 5.38 for U and from −3.22 to −1.34 for Se.", "The first run for the vibrations ended in a higher state of the electrons than the relaxed crystal's, as did one or more of those for the Born charges. All were repeated from electrons that have the relaxed crystal's energy, and the first runs count only in this record's times.", "The remaining notes are on the crystal's structure and ground state.", "The magnetic order is undecided, since the states that were compared may fill their orbitals differently."]}, "run_times": {"this_property": ["r²SCAN+rVV10 finite-difference Γ-point phonons with their ground state (10 atoms, 144 k-points, spin-polarised): 26 min on 16 vCPUs (Intel Xeon).", "r²SCAN+rVV10 finite-difference Γ-point phonons with their ground state, after 2 single points that found their start (10 atoms, 144 k-points, spin-polarised): 38 min on 16 vCPUs (Intel Xeon).", "r²SCAN+rVV10 single point with Berry-phase polarisation, 21 runs (10 atoms, 9×9×9 k-mesh, spin-polarised): 5.4 to 35 min each on 16 vCPUs, summing to 6.0 h.", "r²SCAN+rVV10 series of single points with Berry-phase polarisation, all started from the first one's electrons, 4 runs (10 atoms, 9×9×9 k-mesh, spin-polarised): from 41 min (4 cells) to 91 min (7 cells) on 16 vCPUs (Intel Xeon), summing to 4.1 h.", "HSE06 single point (10 atoms, 36 k-points, spin-polarised): 6.7 min on 16 vCPUs (AMD EPYC).", "HSE06 DFPT permittivity and Born charges with their ground state (10 atoms, 36 k-points, spin-polarised): 40 min on 32 vCPUs (Intel Xeon).", "PBEsol+U single point, 5 runs (10 atoms, spin-polarised): from 20 s (24 k-points, light settings) to 4.4 min (36 k-points) on 4 vCPUs (Intel Xeon), summing to 8.5 min.", "PBEsol+U search for the lowest filling of the orbitals, 2 runs (10 atoms, 16 k-points, spin-polarised, light settings): 20 s to 5.0 min each on 4 vCPUs (Intel Xeon).", "PBEsol+U single point with band energies (10 atoms, 144 k-points, bands at 250 k-points, spin-polarised): 76 s on 16 vCPUs (Intel Xeon).", "PBEsol+U single point with band energies (10 atoms, 144 k-points, bands at 14 k-points, spin-polarised): 2.3 min on 4 vCPUs (Intel Xeon).", "PBEsol+U DFPT permittivity and Born charges with their ground state (10 atoms, 144 k-points, 1,296-point k-mesh for the field's response in a reduced basis, spin-polarised): 21 min on 32 vCPUs (Intel Xeon).", "Together these used 215 vCPU-hours."]}}